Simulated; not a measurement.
{"formula": "Nb5VMo4", "space_group": "P4/mmm", "property": "Bader charges", "method": {"name": "r²SCAN, with Bader's analysis of the density", "program": "our DFT code", "known_error": "In our tests on over 100 crystals, our DFT code's and VASP's mean charges of an element differed by 0.01 e in the median, and by about 0.3 e at most, in perchlorates, where our DFT code's match a calculation with all the electrons."}, "notes": ["Sites are numbered by element in the order of the structure's list, and are given only where an element's atoms differ by 0.05 e or more.", "A Bader charge is not an oxidation state: in a salt it's usually smaller, and in an alloy it also counts how the atoms share the space.", "Our own script averages the atoms' charges, and gives any maximum of the density on a bond between two like atoms of a non-metal or metalloid to those atoms.", "Electrons between the atoms, as in an electride, count as an atom's unless the density has a maximum there.", "The remaining notes are on the crystal's structure and ground state.", "r²SCAN can give a metal moments that are too large, or that the real one lacks, and can choose the wrong order."], "structure": {"cell": {"a": 3.217, "c": 16.012}, "sites": [["Nb", "1a", 0, 0, 0], ["Nb", "2g", 0, 0, 0.2006], ["Nb", "2g", 0, 0, 0.4], ["V", "1d", 0.5, 0.5, 0.5], ["Mo", "2h", 0.5, 0.5, 0.1005], ["Mo", "2h", 0.5, 0.5, 0.3021]], "relaxed_in": "r²SCAN", "starting_structure": "a calculated one from the Alexandria database"}, "values": {"mean_charges_e": {"Nb": 0.45, "V": 0.17, "Mo": -0.6}, "charges_of_unlike_sites_e": {"Nb1": 0.58, "Nb2": 0.57, "Nb3": 0.26}, "mean_basin_volumes_Å3": {"Nb": 15.7, "V": 13.9, "Mo": 18.3}}, "ground_state": {"method": "r²SCAN", "program": "our DFT code", "energy_above_hull_meV_per_atom": 26, "magnetic_order": "antiferromagnetic"}, "run_times": {"this_property": ["Our DFT code, r²SCAN single point with Bader charges (20 atoms, 256 k-points, spin-polarised): 51 s on 16 vCPUs (AMD EPYC)."]}}